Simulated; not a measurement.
{"formula": "ZrCoRu2B", "space_group": "P4/mmm", "property": "orbital make-up of the electronic states", "method": {"name": "r²SCAN, with Löwdin's projections of the states", "program": "our DFT code", "known_error": "In our tests on 61 crystals, our DFT code and VASP agreed within 0.05 eV on a centre and 1 point on a share nine times in ten, but another choice of orbitals often changes a share by 10 to 60% of itself, and typically moves a centre by 0.1 eV, or by 0.3 for an early metal's d and 0.7 for a metal's p."}, "notes": ["Our DFT code projects the states on free atoms' orbitals, made orthogonal by Löwdin's method, and our own script averages over energy, so counts and shares are approximate.", "A shell's centre is the mean energy of the middle 80% of its filled states, over all its element's atoms, and its marks are the means around their 10% and 90% points. Its count includes its share of the bonds, so a formally empty shell has one too.", "Energies are from the Fermi level, and states are counted down to −12 eV, or −17 for Zr 4d and B 2p. A shell may have gaps between its marks, so its centre is a mean and needn't be a level. Weight in a distant band can pull a mark far out, and the centre too.", "Densities of states are of both spins, and are converged to about 5%, except beside narrow peaks and in dips. Those at the Fermi level are averaged over about 0.1 eV, so beside a steep edge they take in its tail.", "The rest of the states lies in shells that aren't named, such as most elements' outer s, or in no orbital, as between the atoms. Most metals' empty p shells aren't projected on, so their neighbours' counts and shares take in part of that weight.", "The remaining notes are on the crystal's structure and ground state.", "r²SCAN puts the magnetic metals Cr, Fe and Co too low in energy beside many of their compounds, so one that has been made can seem unstable, most of all where that element is among its competing phases.", "r²SCAN can give a metal moments that are too large, or that the real one lacks, and can choose the wrong order."], "structure": {"cell": {"a": 4.127, "c": 3.865}, "sites": [["Zr", "1a", 0, 0, 0], ["Co", "1c", 0.5, 0.5, 0], ["Ru", "2e", 0, 0.5, 0.5], ["B", "1d", 0.5, 0.5, 0.5]], "relaxed_in": "r²SCAN", "starting_structure": "a calculated one from the Alexandria database"}, "values": {"filled_shells": {"Zr 4d": {"electrons_per_atom": 2.8, "centre_eV": -2.72, "lower_mark_eV": -4.8, "upper_mark_eV": -1.1}, "Co 3d": {"electrons_per_atom": 7.7, "centre_eV": -2.43, "lower_mark_eV": -4.5, "upper_mark_eV": -0.9}, "Ru 4d": {"electrons_per_atom": 7.3, "centre_eV": -2.7, "lower_mark_eV": -5.3, "upper_mark_eV": -0.8}, "B 2p": {"electrons_per_atom": 2.6, "centre_eV": -4.49, "lower_mark_eV": -6.3, "upper_mark_eV": -1.6}}, "states_at_the_fermi_level_per_eV_per_atom": 0.42, "mean_states_per_eV_per_atom_in_ranges_from_the_fermi_level": {"−1.5 to 0 eV": 0.98, "−0.3 to 0 eV": 0.44, "0 to 0.3 eV": 0.3, "0 to 1.5 eV": 0.38}, "shares_at_the_fermi_level_percent": {"Ru 4d": 61, "Co 3d": 27, "Zr 4d": 5, "B 2p": 2, "the rest": 6}, "states_at_the_fermi_level_per_eV_per_atom_of_its_element": {"Zr 4d": 0.096, "Co 3d": 0.56, "Ru 4d": 0.63, "B 2p": 0.042}}, "ground_state": {"method": "r²SCAN", "program": "our DFT code", "energy_above_hull_meV_per_atom": 49, "magnetic_order": "antiferromagnetic"}, "notes_on_the_results": {"notes": ["Within 1.5 eV of the Fermi level the density of states, per eV and atom and averaged over about 0.1 eV, is highest (1.87) at −1.35 eV. Within 1.5 eV of the Fermi level it is lowest (0.17) at +1.00 eV."]}, "run_times": {"this_property": ["Our DFT code, r²SCAN single point with density of states (10 atoms, 324 k-points, 2,057-point k-mesh for the density of states, spin-polarised): 39 s on 16 vCPUs (AMD EPYC)."]}}